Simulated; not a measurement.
{"formula": "CaWO4", "space_group": "I4_1/a", "property": "the gap and the moments in a hybrid functional", "method": {"name": "a hybrid functional, starting from the crystal as relaxed in r²SCAN", "program": "dft", "settings": {"hybrid": "r2SCANh"}, "run_in": "r²SCANh", "as_run": ["The DFT code calculated the crystal as relaxed in r²SCAN, with no atom moved, in r²SCANh, which has 10% exact exchange at every range, with the rest of exchange and correlation from r²SCAN."], "in_general": "Bands and any moments are made self-consistent in the hybrid from the ground state's magnetic order, with atoms held and without spin–orbit coupling. The less a crystal screens, the more exact exchange it needs. In our tests against 125 nonmagnetic solids' measured gaps, HSE06 was mostly nearer where PBE0 gave under 5 eV, which averaged 0.5 too wide. PBE0 was nearer above. Beyond 6.5 eV both fell short. The DFT code gives the levels and the moments, and our own scripts find the band edges among them."}, "notes": ["The DFT code calculated the crystal as relaxed in r²SCAN, with no atom moved, in r²SCANh, which has 10% exact exchange at every range, with the rest of exchange and correlation from r²SCAN."], "values": {"band_gap_by_r²SCANh_in_eV": 5.46}, "structure": {"origin_choice": 2, "cell": {"a": 5.241, "c": 11.345}, "sites": [["Ca", "4a", 0, 0.25, 0.125], ["W", "4b", 0, 0.25, 0.625], ["O", "16f", 0.1539, 0.0086, 0.7109]], "relaxed_in": "r²SCAN", "starting_structure": "a measured one from the Crystallography Open Database"}, "notes_on_the_results": {"notes": ["Band gap (r²SCANh): 5.46 eV, direct, at Γ. r²SCAN's own gap is 4.60 eV, and direct."]}, "run_times": {"this_calculation": ["r²SCANh single point with band energies (12 atoms, 32 k-points, bands at 3 k-points): 29 s on 16 vCPUs (AMD EPYC)."]}}